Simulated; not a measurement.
{"formula": "Bi2GeS4", "space_group": "Pnma", "property": "electronic permittivity and Born charges", "method": {"name": "HSE06 perturbation theory, with the ions held, on the structure from r²SCAN+rVV10", "program": "dft", "known_error": "In our tests of HSE06 on 19 crystals without moments, the electronic permittivity was typically 2% from the measured one, and at worst 35% too low."}, "notes": ["The structure's stability wasn't tested in HSE06.", "The values leave out spin–orbit coupling.", "The remaining notes are on the crystal's structure and ground state.", "Without spin–orbit coupling, the gap in r²SCAN+rVV10 of a compound of Pb, Bi or Po can be far wider than the real one, as it is in PbTe and Bi₂Te₃.", "With spin–orbit coupling a gap in r²SCAN+rVV10 is usually too narrow, so it needn't be nearer the real one than the gap without."], "caution": "Some of these results are doubtful; see the notes after them.", "structure": {"cell": {"a": 11.921, "b": 3.934, "c": 14.656}, "sites": [["Bi", "4c", 0.0642, 0.25, 0.1026], ["Bi", "4c", 0.0893, 0.25, 0.5978], ["Ge", "4c", 0.2247, 0.25, 0.8226], ["S", "4c", 0.0309, 0.25, 0.7844], ["S", "4c", 0.0602, 0.25, 0.408], ["S", "4c", 0.2569, 0.25, 0.2104], ["S", "4c", 0.3509, 0.25, 0.4867]], "relaxed_in": "r²SCAN+rVV10", "starting_structure": "a guess, made by putting other elements into another crystal's structure, and relaxing or resizing it with learned potentials"}, "values": {"electronic_permittivity": null, "refractive_index": null, "principal_refractive_indices": null, "birefringence": null, "reflectance_below_the_gap": null, "electronic_polarisability_Å3_per_formula_unit": null, "electronic_permittivity_tensor": null, "born_charges_e": null}, "ground_state": {"method": "r²SCAN+rVV10", "program": "dft", "energy_above_hull_meV_per_atom": 60, "magnetic_order": "none"}, "notes_on_the_results": {"notes": ["Those differ slightly, which adds to the error of any difference between the runs, and can by itself fail a check.", "The numbers that follow are only as calculated, and are too unsure to count as results. The response to a field didn't converge with the k-points of our usual mesh, and no finer one was run.", "Electronic permittivity ε∞, with the ions held: 9.38 along a, 11.43 along b and 11.70 along c, with a mean of 10.84. Well below the gap and above the vibrations, the mean gives a refractive index of 3.292, and the birefringence is 0.358.", "Born charges in e, as means over directions, with their range over an element's sites: Bi +5.00 to +5.66, Ge +3.17, S −3.89 to −2.75.", "Where the gap without exact exchange is narrow or closed, as it is here, HSE06's electronic permittivity can be far off.", "The remaining notes are on the crystal's structure and ground state.", "The ground state's band edges weren't searched for again with spin–orbit coupling, so its gap with that may be too wide."]}, "run_times": {"this_property": ["HSE06 single point (28 atoms, 12 k-points): 69 s on 16 vCPUs (Intel Xeon).", "HSE06 DFPT permittivity and Born charges with their ground state (28 atoms, 12 k-points): 43 min on 32 vCPUs (Intel Xeon).", "r²SCAN DFPT permittivity and Born charges with their ground state (28 atoms, 12 k-points): 5.4 min on 16 vCPUs (Intel Xeon).", "r²SCAN DFPT permittivity and Born charges with their ground state (28 atoms, 40 k-points, 132-point k-mesh for the density and further k-points of its own for the field's response): 5.3 min on 16 vCPUs (AMD EPYC).", "Together these used 26 vCPU-hours."]}}